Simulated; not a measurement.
{"formula": "Mn2O3F", "space_group": "Amm2", "property": "orbital make-up of the electronic states", "method": {"name": "r²SCAN+U (U = 1.7 eV on Mn), with Löwdin's projections of the states", "program": "our DFT code", "known_error": "In our tests on eleven compounds of Cr to Ni, VASP's U, which acts on other orbitals than our DFT code's, gave the d states 1 to 9 points more of the valence edge, in one made the lowest empty state another band's, and moved the d states' centre up by up to 0.4 eV and the anion's p down by up to 0.6 in the five where those were compared, while another choice of orbitals often changes a share by 10 to 60% of itself."}, "notes": ["Our DFT code projects the states on free atoms' orbitals, made orthogonal by Löwdin's method, and our own script averages over energy, so counts and shares are approximate.", "A shell's centre is the mean energy of the middle 80% of its filled states, over all its element's atoms, and its marks are the means around their 10% and 90% points. Its count includes its share of the bonds, so a formally empty shell has one too.", "What a shell has below the lowest energy that is counted, as in the 2s bands of N, O and F, is left out, so its count can be short.", "Energies are from the Fermi level, and states are counted down to −12 eV. A shell may have gaps between its marks, so its centre is a mean and needn't be a level. Weight in a distant band can pull a mark far out, and the centre too.", "The U lowers the filled states of the shell that it acts on and raises the empty ones, so these figures depend on its size.", "Densities of states are of both spins, and are converged to about 5%, except beside narrow peaks and in dips. Those at the Fermi level are averaged over about 0.1 eV, so beside a steep edge they take in its tail.", "The rest of the states lies in shells that aren't named, such as most elements' outer s, or in no orbital, as between the atoms. Most metals' empty p shells aren't projected on, so their neighbours' counts and shares take in part of that weight.", "The remaining notes are on the crystal's structure and ground state.", "r²SCAN+U can choose the wrong magnetic order, or give one to a crystal that really has none."], "caution": "The crystal's structure or ground state is in some doubt; see the notes after the results.", "structure": {"cell": {"a": 8.895, "b": 6.229, "c": 6.506}, "sites": [["Mn", "2a", 0, 0, 0], ["Mn", "2b", 0.5, 0, 0.4831], ["Mn", "4c", 0.1665, 0, 0.4745], ["Mn", "4c", 0.3323, 0, 0.9517], ["O", "2a", 0, 0, 0.2867], ["O", "4c", 0.3306, 0, 0.6642], ["O", "4e", 0.5, 0.1957, 0.9574], ["O", "8f", 0.1672, 0.1916, 0.979], ["F", "2a", 0, 0, 0.701], ["F", "4c", 0.3431, 0, 0.2567]], "relaxed_in": "r²SCAN+U (U = 1.7 eV on Mn)", "starting_structure": "a calculated one from the Materials Project"}, "values": {"filled_shells": {"Mn 3d": {"electrons_per_atom": 4.8, "centre_eV": -4.54, "lower_mark_eV": -6.9, "upper_mark_eV": -1.7}, "O 2p": {"electrons_per_atom": 5.0, "centre_eV": -3.75, "lower_mark_eV": -6.5, "upper_mark_eV": -1.3}, "F 2p": {"electrons_per_atom": 5.6, "centre_eV": -5.76, "lower_mark_eV": -7.5, "upper_mark_eV": -3.3}}, "states_at_the_fermi_level_per_eV_per_atom": 0.1, "mean_states_per_eV_per_atom_in_ranges_from_the_fermi_level": {"−1.5 to 0 eV": 0.35, "−0.3 to 0 eV": 0.14, "0 to 0.3 eV": 0.1, "0 to 1.5 eV": 0.17}, "shares_at_the_fermi_level_percent": {"Mn 3d": 55, "O 2p": 29, "F 2p": 9, "the rest": 7}, "states_at_the_fermi_level_per_eV_per_atom_of_its_element": {"Mn 3d": 0.17, "O 2p": 0.061, "F 2p": 0.053}}, "ground_state": {"method": "r²SCAN+U", "program": "our DFT code", "energy_above_hull_meV_per_atom": 46, "magnetic_order": "ferromagnetic", "kind_of_order_is_decided_in_this_method": false}, "notes_on_the_results": {"notes": ["Within 1.5 eV of the Fermi level the density of states, per eV and atom and averaged over about 0.1 eV, is highest (0.71) at −1.05 eV. Within 1.5 eV of the Fermi level it is lowest (0.014) at −0.50 eV.", "The remaining notes are on the crystal's structure and ground state.", "Another structure of this formula, one from the Materials Project in space group Amm2 too but with its atoms arranged differently, lies 12 meV per atom below the crystal.", "The electrons with a U may settle in several states, and this is the lowest that a search found in this cell.", "The crystal comes out as a metal with its U, which suits insulators: a U favours moments, and an order of charges or orbitals that would open a gap can be missed."]}, "run_times": {"this_property": ["Our DFT code, r²SCAN+U single point with density of states (18 atoms, 256 k-points, 1,800-point k-mesh for the density of states, spin-polarised): 4.5 min on 16 vCPUs (Intel Xeon)."]}}